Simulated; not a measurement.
{"formula": "YSe2", "space_group": "Immm", "property": "orbital make-up of the electronic states", "method": {"name": "r²SCAN+rVV10, with Löwdin's projections of the states", "program": "our DFT code", "known_error": "In our tests on 61 crystals, our DFT code and VASP agreed within 0.05 eV on a centre and 1 point on a share nine times in ten, but another choice of orbitals often changes a share by 10 to 60% of itself, and typically moves a centre by 0.1 eV, or by 0.3 for an early metal's d and 0.7 for a metal's p."}, "notes": ["Our DFT code projects the states on free atoms' orbitals, made orthogonal by Löwdin's method, and our own script averages over energy, so counts and shares are approximate.", "A shell's centre is the mean energy of the middle 80% of its filled states, over all its element's atoms, and its marks are the means around their 10% and 90% points. Its count includes its share of the bonds, so a formally empty shell has one too.", "Energies are from the valence-band top, and states are counted down to −17 eV. A shell may have gaps between its marks, so its centre is a mean and needn't be a level. Weight in a distant band can pull a mark far out, and the centre too.", "The shares of the highest filled and the lowest empty state are means over any states that are degenerate with them. Those within 0.3 eV can differ, since a flatter band nearby can outweigh that state.", "The rest of the states lies in shells that aren't named, such as most elements' outer s, or in no orbital, as between the atoms. Most metals' empty p shells aren't projected on, so their neighbours' counts and shares take in part of that weight.", "The d shell of Y is wide enough to take in part of the neighbours' states, so its weight in the filled states can be too high.", "These states are calculated without spin–orbit coupling, which would split Se 4p."], "caution": "The crystal's structure or ground state is in some doubt; see the notes after the results.", "structure": {"cell": {"a": 4.062, "b": 5.643, "c": 13.27}, "sites": [["Y", "4i", 0, 0, 0.3496], ["Se", "4g", 0, 0.2878, 0], ["Se", "4j", 0.5, 0, 0.2057]], "relaxed_in": "r²SCAN+rVV10", "starting_structure": "a calculated one from the Materials Project"}, "values": {"filled_shells": {"Y 4d": {"electrons_per_atom": 1.8, "centre_eV": null, "lower_mark_eV": null, "upper_mark_eV": -1.0}, "Se 4p": {"electrons_per_atom": 4.5, "centre_eV": -2.55, "lower_mark_eV": -4.7, "upper_mark_eV": -0.9}}, "shares_within_0.3_eV_of_the_valence_band_top_percent": {"Se 4p": 92, "Y 4d": 6, "the rest": 2}, "shares_within_0.3_eV_of_the_conduction_band_bottom_percent": {"Se 4p": 85, "Y 4d": 7, "the rest": 8}, "shares_of_the_highest_filled_state_percent": {"Se 4p": 94, "Y 4d": 5, "the rest": 1}, "shares_of_the_lowest_empty_state_percent": {"Se 4p": 83, "Y 4d": 8, "the rest": 9}}, "ground_state": {"method": "r²SCAN+rVV10", "program": "our DFT code", "energy_above_hull_meV_per_atom": 41, "magnetic_order": "none"}, "notes_on_the_results": {"notes": ["Part of Y 4d lies far down, among the s bands, which pull its lower mark down to −11.3 eV, and can pull its centre too, which comes out at −3.28 eV, so neither is given as a value.", "The remaining notes are on the crystal's structure and ground state.", "Another structure of this formula, one built by analogy with a form of PmSe₂, in space group P2_1/c, lies 29 meV per atom below the crystal.", "In r²SCAN+rVV10, a gap as narrow as this crystal's is often half the real one, or less."]}, "run_times": {"this_property": ["Our DFT code, r²SCAN+rVV10 single point with density of states (6 atoms, 8×8×8 k-mesh, 14×14×14 k-mesh for the density of states): 17 s on 16 vCPUs (AMD EPYC)."]}}